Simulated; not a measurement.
{"formula": "Ta4Ir5", "space_group": "I4/mmm", "property": "relaxed structure and formation energy", "method": {"name": "r²SCAN", "program": "dft", "known_error": "On alloys and other crystals with few anions or none in our tests, it missed measured formation enthalpies by 0.05 eV per atom and volumes by 1.5% on average. Its competing phases and elements may have used any of our builds. Put on one zero, their energies agreed within 0.13 meV per atom in nine of ten, but about one magnetic run in fifty ended in another state."}, "notes": ["A learned potential took the relaxation's first steps, and DFT finished it. No distortion of lower symmetry was looked for, except any that an order of spins or orbitals brings, so the crystal may be unstable against one.", "The values with spin–orbit coupling rest on a further run, with no atom moved. All the others leave it out.", "The hull is built from a list of measured and predicted phases of these elements, in the same method. Most of those were relaxed by a learned potential and then loosely by DFT, which in a few left the potential's cell as it was.", "In our tests the cohesive energies of 22 transition metals missed by 0.4 eV per atom on average, and a compound carries its elements' errors in proportion.", "The states at the Fermi level are averaged over about 0.1 eV.", "A label such as Ir1 counts that element's sites, in the structure's order.", "The formation energy is relative to bcc Ta and fcc Ir.", "Our list of phases has no other structure of this formula, so none was compared."], "caution": "Some of these results are doubtful; see the notes after them.", "structure": {"cell": {"a": 8.499, "c": 3.929}, "sites": [["Ta", "8i", 0.3146, 0, 0], ["Ir", "2a", 0, 0, 0], ["Ir", "8h", 0.3351, 0.3351, 0]], "relaxed_in": "r²SCAN", "before_relaxation": {"source": "a calculated one from the Alexandria database", "space_group": "I4/mmm", "cell": {"a": 8.55, "c": 3.956}, "sites": [["Ta", "8i", 0.3148, 0, 0], ["Ir", "2a", 0, 0, 0], ["Ir", "8h", 0.3351, 0.3351, 0]]}}, "values": {"formation_energy_eV_per_atom": -0.642, "energy_above_hull_meV_per_atom": 34, "cohesive_energy_eV_per_atom": 8.14, "band_gap_eV": 0.0, "states_at_fermi_level_per_eV_per_atom": 0.61, "unenhanced_sommerfeld_coefficient_mJ_per_K2_per_mol_of_atoms": 1.45, "density_g_per_cm3": 19.72, "volume_Å3_per_atom": 15.77, "magnetic_order": "none", "formation_energy_with_spin_orbit_eV_per_atom": -0.651, "band_gap_with_spin_orbit_eV": 0.0, "states_at_fermi_level_with_spin_orbit_per_eV_per_atom": 0.61, "dimensions_of_bonding": 3, "is_polar": false, "nearest_neighbours_Å": {"Ta–Ir": 2.67}, "neighbours": {"Ta": "7 Ir (1 at 2.67, 4 at 2.73 and 2 at 2.85 Å) and 5 Ta (4 at 2.97 and 1 at 3.15 Å) [cuboctahedron]", "Ir1": "4 Ta at 2.67 Å and 8 Ir at 2.79 Å [cuboctahedron]", "Ir2": "6 Ta (4 at 2.73 and 2 at 2.85 Å) and 6 Ir (2 at 2.79, 2 at 2.80 and 2 at 2.84 Å) [cuboctahedron]"}, "lowest_mixture_of_other_formulas": [{"formula": "TaIr", "space_group": "Cmcm", "share_of_atoms": 0.667, "formation_energy_eV_per_atom": -0.652, "structure_is_by_analogy": true}, {"formula": "TaIr2", "space_group": "I4_1/amd", "share_of_atoms": 0.333, "formation_energy_eV_per_atom": -0.723, "structure_is_from": "our own calculations"}], "energy_above_that_mixture_meV_per_atom": 34}, "notes_on_the_results": {"notes": ["In a separate calculation of its elastic constants at 0 K, a strain lowered the structure's energy, so it came out mechanically unstable. These values are for it undistorted.", "The TaIr in the mixture lies 11 meV per atom below a measured form, which is in space group Pmma (COD 1523600).", "The relaxed crystal is itself among the listed phases, one from Alexandria.", "No lower state came from starting with parallel or opposed spins."]}, "run_times": {"relaxation_and_ground_state": ["The learned potential PET-MAD, first guess at the structure, which DFT may not use (9 atoms): 15 s on 4 vCPUs (AMD EPYC).", "r²SCAN single point, 9 runs (9 atoms): from 8 s (320 k-points, light settings) to 29 s (320 k-points, spin-polarised, light settings) on 4 vCPUs (AMD EPYC), summing to 2.1 min.", "r²SCAN single point, 3 runs (18 atoms, spin-polarised, light settings): from 12 s (160 k-points) to 36 s (180 k-points) on 16 vCPUs (AMD EPYC), summing to 60 s.", "r²SCAN relaxation (9 atoms, 320 k-points, 6 steps): 19 s on 4 vCPUs (AMD EPYC).", "r²SCAN single point with band energies (9 atoms, 320 k-points, bands at 150 k-points): 10 s on 16 vCPUs (AMD EPYC).", "r²SCAN single point with density of states (9 atoms, 192 k-points, 1,536-point k-mesh for the density of states): 19 s on 4 vCPUs (AMD EPYC).", "r²SCAN+SOC single point with density of states (9 atoms, 192 k-points, 1,536-point k-mesh for the density of states): 32 s on 16 vCPUs (AMD EPYC).", "Together these used 39 vCPU-minutes."]}}